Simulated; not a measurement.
{"material": "amorphous Zr₀.₆Si₀.₄O₂ on GaN", "family": "amorphous insulators on GaN and silicon carbide", "design": {"channel": "GaN", "host": "Zr", "guest": "Si", "share": 0.4, "nitrogen": 0}, "what": "one periodic stack of amorphous Zr₀.₆Si₀.₄O₂ and GaN(0001), with two interfaces", "formula": "Ga120Zr22H18N120O83Si15", "method": "Quenched from the melt with the learned potential PET-MAD, and partly relaxed in r²SCAN with the channel's inner planes held. The barriers use this stack's line-up, HSE06 edges for the channel, and dielectric-dependent PBE0 edges for the vibrating glass. The channel is two mirrored halves, whose backs are capped with hydrogen and face each other across a gap.", "check_against_measurements": {"summary": "Barriers for holes were compared with 18 photoemission values from three groups, mostly of simple oxides on GaN. A change of insulator within one group's values was 0.63 eV off, against 1.03 eV for predicting no change, but among the metal oxides alone it was hardly better than predicting no change. Barriers for electrons failed the same check (1.6 eV off, no better than no change), and oxynitrides, the interface's own dipole and the other properties are unchecked.", "properties": {"barrier for holes": {"bar": "missed, with an error in a change of 0.63 eV, where 0.5 was allowed and predicting no change gives 1.03", "least_change_taken_as_resolved": "0.65 eV"}}, "failed": {"barrier for electrons": "an error in a change of 1.63 eV, against a bar of 0.50 and 1.60 for predicting no change"}}, "caveats": ["The hybrid's gaps of these glasses can miss those of real films by about 2 eV either way. Silica's is 9.9 eV against a measured 8.9 (Afanas'ev and Stesmans, 2000), and MgO's barriers on GaN are 2.3 eV for holes and 0.1 for electrons, against a measured 1.2 and 2.8 (Supardan and colleagues, 2019)."], "caution": "Some of these results are doubtful; see the notes after them.", "against_photoemission": "This very pair wasn't compared. In the check's ZrO₂ on GaN, the insulator's conduction edge over the channel's valence edge is 0.32 eV below one group's measured value, and the barrier for holes is 0.75 eV above one group's measured value. This design may miss by another amount.", "quench_ps": 13.8, "barriers_ev": {"electrons": 1.584, "holes": 1.992}, "r2scan_gap_at_one_k_point_ev": 2.377, "largest_force_left_ev_angstrom": 0.092, "structure_from_learned_potential": {"lattice_angstrom": [[9.567, 5.524, 0.0], [-9.567, 5.524, 0.0], [0.0, 0.0, 45.624]], "sites_fractional": [["Ga", 0.996, 0.4972, 0.6148], ["Ga", 0.1627, 0.8315, 0.6163], ["Ga", 0.0001, 0.9984, 0.6122], ["Ga", 0.1667, 0.3316, 0.6154], ["Ga", 0.3296, 0.6627, 0.6178], ["Ga", 0.3366, 0.1642, 0.6144], ["Ga", 0.4975, 0.4953, 0.6149], ["Ga", 0.6708, 0.8347, 0.6148], ["Ga", 0.499, 0.9971, 0.6147], ["Ga", 0.6659, 0.331, 0.6143], ["Ga", 0.8376, 0.6649, 0.6132], ["Ga", 0.8329, 0.165, 0.614], ["N", 0.1654, 0.6655, 0.6024], ["N", 0.3332, 0.9972, 0.6006], ["N", 0.1707, 0.1674, 0.6012], ["N", 0.3321, 0.5003, 0.6013], ["N", 0.499, 0.8285, 0.6026], ["N", 0.4999, 0.3306, 0.6003], ["N", 0.6668, 0.6649, 0.6025], ["N", 0.8314, 0.9982, 0.5992], ["N", 0.6646, 0.162, 0.6008], ["N", 0.8317, 0.4953, 0.5994], ["N", 0.0024, 0.8341, 0.5994], ["N", 0.0006, 0.3309, 0.6008], ["Ga", 0.1668, 0.6668, 0.559], ["Ga", 0.3331, 0.9995, 0.5582], ["Ga", 0.1678, 0.1675, 0.5581], ["Ga", 0.3329, 0.5005, 0.5586], ["Ga", 0.4994, 0.8323, 0.5588], ["Ga", 0.5001, 0.3328, 0.5579], ["Ga", 0.6667, 0.6664, 0.5585], ["Ga", 0.8327, 0.9999, 0.5573], ["Ga", 0.6663, 0.1659, 0.5581], ["Ga", 0.8333, 0.499, 0.5575], ["Ga", 0.0011, 0.8335, 0.5575], ["Ga", 0.0003, 0.3331, 0.5582], ["N", 0.0, 0.5, 0.544], ["N", 0.1667, 0.8333, 0.544], ["N", 0.0, 0.0, 0.544], ["N", 0.1667, 0.3333, 0.544], ["N", 0.3333, 0.6667, 0.544], ["N", 0.3333, 0.1667, 0.544], ["N", 0.5, 0.5, 0.544], ["N", 0.6667, 0.8333, 0.544], ["N", 0.5, 0.0, 0.544], ["N", 0.6667, 0.3333, 0.544], ["N", 0.8333, 0.6667, 0.544], ["N", 0.8333, 0.1667, 0.544], ["Ga", 0.0, 0.5, 0.5011], ["Ga", 0.1667, 0.8333, 0.5011], ["Ga", 0.0, 0.0, 0.5011], ["Ga", 0.1667, 0.3333, 0.5011], ["Ga", 0.3333, 0.6667, 0.5011], ["Ga", 0.3333, 0.1667, 0.5011], ["Ga", 0.5, 0.5, 0.5011], ["Ga", 0.6667, 0.8333, 0.5011], ["Ga", 0.5, 0.0, 0.5011], ["Ga", 0.6667, 0.3333, 0.5011], ["Ga", 0.8333, 0.6667, 0.5011], ["Ga", 0.8333, 0.1667, 0.5011], ["N", 0.1667, 0.6667, 0.4871], ["N", 0.3333, 1.0, 0.4871], ["N", 0.1667, 0.1667, 0.4871], ["N", 0.3333, 0.5, 0.4871], ["N", 0.5, 0.8333, 0.4871], ["N", 0.5, 0.3333, 0.4871], ["N", 0.6667, 0.6667, 0.4871], ["N", 0.8333, 1.0, 0.4871], ["N", 0.6667, 0.1667, 0.4871], ["N", 0.8333, 0.5, 0.4871], ["N", 0.0, 0.8333, 0.4871], ["N", 1.0, 0.3333, 0.4871], ["Ga", 0.1667, 0.6667, 0.4442], ["Ga", 0.3333, 1.0, 0.4442], ["Ga", 0.1667, 0.1667, 0.4442], ["Ga", 0.3333, 0.5, 0.4442], ["Ga", 0.5, 0.8333, 0.4442], ["Ga", 0.5, 0.3333, 0.4442], ["Ga", 0.6667, 0.6667, 0.4442], ["Ga", 0.8333, 1.0, 0.4442], ["Ga", 0.6667, 0.1667, 0.4442], ["Ga", 0.8333, 0.5, 0.4442], ["Ga", 0.0, 0.8333, 0.4442], ["Ga", 1.0, 0.3333, 0.4442], ["N", 0.0, 0.5, 0.4302], ["N", 0.1667, 0.8333, 0.4302], ["N", 0.0, 0.0, 0.4302], ["N", 0.1667, 0.3333, 0.4302], ["N", 0.3333, 0.6667, 0.4302], ["N", 0.3333, 0.1667, 0.4302], ["N", 0.5, 0.5, 0.4302], ["N", 0.6667, 0.8333, 0.4302], ["N", 0.5, 0.0, 0.4302], ["N", 0.6667, 0.3333, 0.4302], ["N", 0.8333, 0.6667, 0.4302], ["N", 0.8333, 0.1667, 0.4302], ["Ga", 0.0, 0.5, 0.3873], ["Ga", 0.1667, 0.8333, 0.3873], ["Ga", 0.0, 0.0, 0.3873], ["Ga", 0.1667, 0.3333, 0.3873], ["Ga", 0.3333, 0.6667, 0.3873], ["Ga", 0.3333, 0.1667, 0.3873], ["Ga", 0.5, 0.5, 0.3873], ["Ga", 0.6667, 0.8333, 0.3873], ["Ga", 0.5, 0.0, 0.3873], ["Ga", 0.6667, 0.3333, 0.3873], ["Ga", 0.8333, 0.6667, 0.3873], ["Ga", 0.8333, 0.1667, 0.3873], ["N", 0.1667, 0.6667, 0.3732], ["N", 0.3333, 1.0, 0.3732], ["N", 0.1667, 0.1667, 0.3732], ["N", 0.3333, 0.5, 0.3732], ["N", 0.5, 0.8333, 0.3732], ["N", 0.5, 0.3333, 0.3732], ["N", 0.6667, 0.6667, 0.3732], ["N", 0.8333, 1.0, 0.3732], ["N", 0.6667, 0.1667, 0.3732], ["N", 0.8333, 0.5, 0.3732], ["N", 0.0, 0.8333, 0.3732], ["N", 1.0, 0.3333, 0.3732], ["H", 0.3333, 1.0, 0.3509], ["H", 0.1667, 0.1667, 0.3509], ["H", 0.3333, 0.5, 0.3509], ["H", 0.5, 0.8333, 0.3509], ["H", 0.6667, 0.6667, 0.3509], ["H", 0.6667, 0.1667, 0.3509], ["H", 0.8333, 0.5, 0.3509], ["H", 0.0, 0.8333, 0.3509], ["H", 1.0, 0.3333, 0.3509], ["Ga", 0.9991, 0.5001, 0.0004], ["Ga", 0.1786, 0.8374, 0.9991], ["Ga", 0.9934, 0.9856, 0.9971], ["Ga", 0.1642, 0.3347, 0.0011], ["Ga", 0.3335, 0.6637, 0.9996], ["Ga", 0.3301, 0.1675, 0.9984], ["Ga", 0.5025, 0.499, 0.0011], ["Ga", 0.6624, 0.8267, 1.0], ["Ga", 0.5044, 0.0015, 0.0011], ["Ga", 0.6699, 0.334, 0.0002], ["Ga", 0.8321, 0.6625, 0.0006], ["Ga", 0.8368, 0.1667, 0.0023], ["N", 0.17, 0.6673, 0.0139], ["N", 0.3387, 0.0054, 0.0135], ["N", 0.159, 0.1612, 0.0123], ["N", 0.3333, 0.4983, 0.0145], ["N", 0.4985, 0.833, 0.0143], ["N", 0.4996, 0.3285, 0.0137], ["N", 0.6665, 0.6653, 0.0154], ["N", 0.8319, 0.9964, 0.0127], ["N", 0.6704, 0.1659, 0.0148], ["N", 0.8324, 0.498, 0.015], ["N", 0.0069, 0.8293, 0.0135], ["N", 0.9967, 0.3334, 0.0155], ["Ga", 0.1675, 0.6672, 0.0565], ["Ga", 0.3338, 0.0008, 0.0565], ["Ga", 0.1653, 0.1653, 0.0559], ["Ga", 0.3336, 0.5003, 0.0569], ["Ga", 0.4997, 0.833, 0.0568], ["Ga", 0.4999, 0.3322, 0.0565], ["Ga", 0.6667, 0.6664, 0.0573], ["Ga", 0.8335, 0.999, 0.0564], ["Ga", 0.6672, 0.1669, 0.0573], ["Ga", 0.8333, 0.4999, 0.057], ["Ga", 0.0013, 0.8328, 0.0562], ["Ga", 0.9996, 0.3339, 0.0576], ["N", 0.0, 0.5, 0.071], ["N", 0.1667, 0.8333, 0.071], ["N", 0.0, 0.0, 0.071], ["N", 0.1667, 0.3333, 0.071], ["N", 0.3333, 0.6667, 0.071], ["N", 0.3333, 0.1667, 0.071], ["N", 0.5, 0.5, 0.071], ["N", 0.6667, 0.8333, 0.071], ["N", 0.5, 0.0, 0.071], ["N", 0.6667, 0.3333, 0.071], ["N", 0.8333, 0.6667, 0.071], ["N", 0.8333, 0.1667, 0.071], ["Ga", 0.0, 0.5, 0.1138], ["Ga", 0.1667, 0.8333, 0.1138], ["Ga", 0.0, 0.0, 0.1138], ["Ga", 0.1667, 0.3333, 0.1138], ["Ga", 0.3333, 0.6667, 0.1138], ["Ga", 0.3333, 0.1667, 0.1138], ["Ga", 0.5, 0.5, 0.1138], ["Ga", 0.6667, 0.8333, 0.1138], ["Ga", 0.5, 0.0, 0.1138], ["Ga", 0.6667, 0.3333, 0.1138], ["Ga", 0.8333, 0.6667, 0.1138], ["Ga", 0.8333, 0.1667, 0.1138], ["N", 0.1667, 0.6667, 0.1279], ["N", 0.3333, 1.0, 0.1279], ["N", 0.1667, 0.1667, 0.1279], ["N", 0.3333, 0.5, 0.1279], ["N", 0.5, 0.8333, 0.1279], ["N", 0.5, 0.3333, 0.1279], ["N", 0.6667, 0.6667, 0.1279], ["N", 0.8333, 1.0, 0.1279], ["N", 0.6667, 0.1667, 0.1279], ["N", 0.8333, 0.5, 0.1279], ["N", 0.0, 0.8333, 0.1279], ["N", 1.0, 0.3333, 0.1279], ["Ga", 0.1667, 0.6667, 0.1708], ["Ga", 0.3333, 1.0, 0.1708], ["Ga", 0.1667, 0.1667, 0.1708], ["Ga", 0.3333, 0.5, 0.1708], ["Ga", 0.5, 0.8333, 0.1708], ["Ga", 0.5, 0.3333, 0.1708], ["Ga", 0.6667, 0.6667, 0.1708], ["Ga", 0.8333, 1.0, 0.1708], ["Ga", 0.6667, 0.1667, 0.1708], ["Ga", 0.8333, 0.5, 0.1708], ["Ga", 0.0, 0.8333, 0.1708], ["Ga", 1.0, 0.3333, 0.1708], ["N", 0.0, 0.5, 0.1848], ["N", 0.1667, 0.8333, 0.1848], ["N", 0.0, 0.0, 0.1848], ["N", 0.1667, 0.3333, 0.1848], ["N", 0.3333, 0.6667, 0.1848], ["N", 0.3333, 0.1667, 0.1848], ["N", 0.5, 0.5, 0.1848], ["N", 0.6667, 0.8333, 0.1848], ["N", 0.5, 0.0, 0.1848], ["N", 0.6667, 0.3333, 0.1848], ["N", 0.8333, 0.6667, 0.1848], ["N", 0.8333, 0.1667, 0.1848], ["Ga", 0.0, 0.5, 0.2277], ["Ga", 0.1667, 0.8333, 0.2277], ["Ga", 0.0, 0.0, 0.2277], ["Ga", 0.1667, 0.3333, 0.2277], ["Ga", 0.3333, 0.6667, 0.2277], ["Ga", 0.3333, 0.1667, 0.2277], ["Ga", 0.5, 0.5, 0.2277], ["Ga", 0.6667, 0.8333, 0.2277], ["Ga", 0.5, 0.0, 0.2277], ["Ga", 0.6667, 0.3333, 0.2277], ["Ga", 0.8333, 0.6667, 0.2277], ["Ga", 0.8333, 0.1667, 0.2277], ["N", 0.1667, 0.6667, 0.2417], ["N", 0.3333, 1.0, 0.2417], ["N", 0.1667, 0.1667, 0.2417], ["N", 0.3333, 0.5, 0.2417], ["N", 0.5, 0.8333, 0.2417], ["N", 0.5, 0.3333, 0.2417], ["N", 0.6667, 0.6667, 0.2417], ["N", 0.8333, 1.0, 0.2417], ["N", 0.6667, 0.1667, 0.2417], ["N", 0.8333, 0.5, 0.2417], ["N", 0.0, 0.8333, 0.2417], ["N", 1.0, 0.3333, 0.2417], ["H", 0.3333, 1.0, 0.2641], ["H", 0.1667, 0.1667, 0.2641], ["H", 0.3333, 0.5, 0.2641], ["H", 0.5, 0.8333, 0.2641], ["H", 0.6667, 0.6667, 0.2641], ["H", 0.6667, 0.1667, 0.2641], ["H", 0.8333, 0.5, 0.2641], ["H", 0.0, 0.8333, 0.2641], ["H", 1.0, 0.3333, 0.2641], ["Zr", 0.0667, 0.3406, 0.8677], ["Zr", 0.7053, 0.7633, 0.7759], ["Si", 0.2103, 0.1085, 0.87], ["O", 0.8425, 0.1838, 0.9539], ["O", 0.939, 0.9165, 0.9602], ["Si", 0.334, 0.9948, 0.6685], ["O", 0.3251, 0.3281, 0.9177], ["O", 0.8551, 0.3079, 0.8646], ["Si", 0.8511, 0.0153, 0.666], ["O", 0.2528, 0.7679, 0.9029], ["O", 0.6924, 0.8721, 0.6574], ["O", 0.9609, 0.317, 0.7012], ["O", 0.8241, 0.8329, 0.8542], ["O", 0.1445, 0.11, 0.771], ["O", 0.4653, 0.1926, 0.7517], ["O", 0.0073, 0.5306, 0.9614], ["O", 0.3486, 0.9939, 0.704], ["O", 0.3303, 0.6588, 0.6594], ["O", 0.5002, 0.8436, 0.9171], ["O", 0.6392, 0.9895, 0.7067], ["O", 0.0284, 0.3932, 0.8246], ["Zr", 0.8328, 0.2063, 0.7958], ["O", 0.5249, 0.757, 0.7678], ["O", 0.613, 0.6002, 0.8019], ["O", 0.9742, 0.0009, 0.6512], ["O", 0.2273, 0.0693, 0.9044], ["O", 0.5116, 0.6592, 0.7079], ["O", 0.1935, 0.8669, 0.6557], ["O", 0.2322, 0.6438, 0.7729], ["O", 0.0938, 0.8535, 0.7466], ["O", 0.7035, 0.6255, 0.6844], ["Zr", 0.1419, 0.4736, 0.6828], ["Zr", 0.5144, 0.9095, 0.7965], ["O", 0.4748, 0.4644, 0.9627], ["Zr", 0.8131, 0.3651, 0.6837], ["O", 0.7463, 0.0281, 0.864], ["Zr", 0.6724, 0.6312, 0.8812], ["Zr", 0.3361, 0.2545, 0.7506], ["O", 0.4665, 0.9741, 0.6562], ["Si", 0.4905, 0.3303, 0.843], ["O", 0.9901, 0.7581, 0.9224], ["Zr", 0.388, 0.7505, 0.8738], ["O", 0.8307, 0.1437, 0.6544], ["O", 0.1791, 0.3354, 0.6567], ["Si", 0.6876, 0.1807, 0.9463], ["O", 0.9486, 0.1107, 0.8087], ["Si", 0.9903, 0.0269, 0.7864], ["O", 0.6215, 0.085, 0.8207], ["O", 0.39, 0.4559, 0.766], ["O", 0.2153, 0.5514, 0.8647], ["Si", 0.2245, 0.172, 0.9307], ["O", 0.9377, 0.8654, 0.7992], ["O", 0.3365, 0.519, 0.8152], ["Si", 0.4722, 0.461, 0.9281], ["Si", 0.4482, 0.4842, 0.801], ["Si", 0.8687, 0.7759, 0.9402], ["O", 0.6939, 0.3133, 0.9611], ["Zr", 0.2175, 0.7788, 0.7422], ["O", 0.6909, 0.6453, 0.7418], ["Zr", 0.1067, 0.6851, 0.9353], ["O", 0.5478, 0.0361, 0.9601], ["O", 0.9611, 0.8234, 0.6968], ["O", 0.0187, 0.3407, 0.9099], ["O", 0.1352, 0.2034, 0.8668], ["O", 0.1245, 0.3584, 0.9637], ["Si", 0.6018, 0.5766, 0.7121], ["Zr", 0.198, 0.5866, 0.8165], ["Zr", 0.5074, 0.8214, 0.6835], ["O", 0.0665, 0.1491, 0.932], ["O", 0.6737, 0.0659, 0.765], ["Zr", 0.3322, 0.3195, 0.6803], ["O", 0.6801, 0.8784, 0.8132], ["O", 0.9962, 0.4675, 0.6546], ["O", 0.8857, 0.9685, 0.7563], ["O", 0.8016, 0.3694, 0.7991], ["O", 0.6036, 0.4739, 0.9104], ["Zr", 0.5191, 0.0583, 0.7331], ["O", 0.2928, 0.14, 0.9586], ["O", 0.3839, 0.9291, 0.7675], ["O", 0.1291, 0.9593, 0.8534], ["O", 0.8801, 0.5516, 0.7012], ["O", 0.9454, 0.2576, 0.7606], ["O", 0.4906, 0.4071, 0.7137], ["O", 0.2397, 0.8565, 0.9581], ["O", 0.2197, 0.155, 0.7139], ["Zr", 0.9731, 0.792, 0.8376], ["O", 0.3446, 0.1448, 0.657], ["Zr", 0.8575, 0.4544, 0.837], ["O", 0.6298, 0.3145, 0.8476], ["Si", 0.0149, 0.2609, 0.9397], ["O", 0.4361, 0.3326, 0.8086], ["O", 0.2646, 0.4259, 0.7111], ["Zr", 0.6452, 0.1384, 0.865], ["O", 0.7974, 0.6423, 0.9619], ["O", 0.6291, 0.1509, 0.9127], ["O", 0.3439, 0.6728, 0.959], ["O", 0.3985, 0.8039, 0.7215], ["O", 0.4642, 0.4499, 0.6534], ["Si", 0.8681, 0.6705, 0.6828], ["Zr", 0.0378, 0.9742, 0.7245], ["O", 0.904, 0.666, 0.6492], ["Zr", 0.408, 0.961, 0.9217], ["O", 0.898, 0.0357, 0.7007], ["Si", 0.7138, 0.885, 0.8485], ["O", 0.4667, 0.6035, 0.9167], ["O", 0.5742, 0.7543, 0.8645], ["O", 0.7025, 0.2346, 0.718], ["O", 0.8251, 0.6051, 0.858], ["O", 0.3701, 0.7854, 0.8295], ["O", 0.3674, 0.189, 0.8574], ["O", 0.0401, 0.6505, 0.8254], ["O", 0.5142, 0.4752, 0.8555], ["O", 0.1707, 0.5979, 0.7185], ["Si", 0.4885, 0.7253, 0.9409], ["O", 0.6229, 0.79, 0.9613], ["Zr", 0.3475, 0.5971, 0.7395], ["Zr", 0.8331, 0.1486, 0.7269], ["O", 0.4517, 0.9709, 0.8767], ["O", 0.6764, 0.324, 0.6536], ["O", 0.7686, 0.7684, 0.9136]]}, "structure_after_r2scan": {"lattice_angstrom": [[9.567, 5.524, 0.0], [-9.567, 5.524, 0.0], [0.0, 0.0, 45.624]], "sites_fractional": [["Ga", 0.9971, 0.4995, 0.6147], ["Ga", 0.1636, 0.834, 0.6162], ["Ga", 0.0005, 0.0005, 0.6124], ["Ga", 0.1675, 0.3339, 0.6155], ["Ga", 0.3309, 0.6653, 0.6177], ["Ga", 0.3368, 0.1665, 0.6143], ["Ga", 0.4986, 0.4976, 0.6151], ["Ga", 0.6716, 0.8372, 0.6149], ["Ga", 0.4993, 0.9998, 0.6147], ["Ga", 0.667, 0.3337, 0.6145], ["Ga", 0.8384, 0.6671, 0.6134], ["Ga", 0.8337, 0.1675, 0.6139], ["N", 0.1667, 0.6681, 0.6023], ["N", 0.3339, 0.9997, 0.6005], ["N", 0.1711, 0.1695, 0.6013], ["N", 0.3331, 0.5024, 0.6014], ["N", 0.5001, 0.8314, 0.6027], ["N", 0.5006, 0.3327, 0.6004], ["N", 0.6678, 0.6674, 0.6026], ["N", 0.8321, 0.0003, 0.5992], ["N", 0.6653, 0.1646, 0.6009], ["N", 0.8328, 0.4979, 0.5995], ["N", 0.003, 0.8363, 0.5995], ["N", 0.0017, 0.3333, 0.6008], ["Ga", 0.167, 0.6672, 0.559], ["Ga", 0.3331, 0.9999, 0.5581], ["Ga", 0.1678, 0.1678, 0.5582], ["Ga", 0.333, 0.5007, 0.5586], ["Ga", 0.4996, 0.8326, 0.5588], ["Ga", 0.5002, 0.3331, 0.558], ["Ga", 0.6669, 0.6668, 0.5586], ["Ga", 0.8328, 0.0001, 0.5573], ["Ga", 0.6663, 0.1664, 0.5582], ["Ga", 0.8334, 0.4993, 0.5576], ["Ga", 0.0012, 0.8338, 0.5576], ["Ga", 0.0006, 0.3334, 0.5582], ["N", 0.0, 0.5, 0.544], ["N", 0.1667, 0.8333, 0.544], ["N", 0.0, 0.0, 0.544], ["N", 0.1667, 0.3333, 0.544], ["N", 0.3333, 0.6667, 0.544], ["N", 0.3333, 0.1667, 0.544], ["N", 0.5, 0.5, 0.544], ["N", 0.6667, 0.8333, 0.544], ["N", 0.5, 0.0, 0.544], ["N", 0.6667, 0.3333, 0.544], ["N", 0.8333, 0.6667, 0.544], ["N", 0.8333, 0.1667, 0.544], ["Ga", 0.0, 0.5, 0.5011], ["Ga", 0.1667, 0.8333, 0.5011], ["Ga", 0.0, 0.0, 0.5011], ["Ga", 0.1667, 0.3333, 0.5011], ["Ga", 0.3333, 0.6667, 0.5011], ["Ga", 0.3333, 0.1667, 0.5011], ["Ga", 0.5, 0.5, 0.5011], ["Ga", 0.6667, 0.8333, 0.5011], ["Ga", 0.5, 0.0, 0.5011], ["Ga", 0.6667, 0.3333, 0.5011], ["Ga", 0.8333, 0.6667, 0.5011], ["Ga", 0.8333, 0.1667, 0.5011], ["N", 0.1667, 0.6667, 0.4871], ["N", 0.3333, 1.0, 0.4871], ["N", 0.1667, 0.1667, 0.4871], ["N", 0.3333, 0.5, 0.4871], ["N", 0.5, 0.8333, 0.4871], ["N", 0.5, 0.3333, 0.4871], ["N", 0.6667, 0.6667, 0.4871], ["N", 0.8333, 1.0, 0.4871], ["N", 0.6667, 0.1667, 0.4871], ["N", 0.8333, 0.5, 0.4871], ["N", 0.0, 0.8333, 0.4871], ["N", 1.0, 0.3333, 0.4871], ["Ga", 0.1667, 0.6667, 0.4442], ["Ga", 0.3333, 1.0, 0.4442], ["Ga", 0.1667, 0.1667, 0.4442], ["Ga", 0.3333, 0.5, 0.4442], ["Ga", 0.5, 0.8333, 0.4442], ["Ga", 0.5, 0.3333, 0.4442], ["Ga", 0.6667, 0.6667, 0.4442], ["Ga", 0.8333, 1.0, 0.4442], ["Ga", 0.6667, 0.1667, 0.4442], ["Ga", 0.8333, 0.5, 0.4442], ["Ga", 0.0, 0.8333, 0.4442], ["Ga", 1.0, 0.3333, 0.4442], ["N", 0.0, 0.5, 0.4302], ["N", 0.1667, 0.8333, 0.4302], ["N", 0.0, 0.0, 0.4302], ["N", 0.1667, 0.3333, 0.4302], ["N", 0.3333, 0.6667, 0.4302], ["N", 0.3333, 0.1667, 0.4302], ["N", 0.5, 0.5, 0.4302], ["N", 0.6667, 0.8333, 0.4302], ["N", 0.5, 0.0, 0.4302], ["N", 0.6667, 0.3333, 0.4302], ["N", 0.8333, 0.6667, 0.4302], ["N", 0.8333, 0.1667, 0.4302], ["Ga", 0.0, 0.5, 0.3873], ["Ga", 0.1667, 0.8333, 0.3873], ["Ga", 0.0, 0.0, 0.3873], ["Ga", 0.1667, 0.3333, 0.3873], ["Ga", 0.3333, 0.6667, 0.3873], ["Ga", 0.3333, 0.1667, 0.3873], ["Ga", 0.5, 0.5, 0.3873], ["Ga", 0.6667, 0.8333, 0.3873], ["Ga", 0.5, 0.0, 0.3873], ["Ga", 0.6667, 0.3333, 0.3873], ["Ga", 0.8333, 0.6667, 0.3873], ["Ga", 0.8333, 0.1667, 0.3873], ["N", 0.1667, 0.6667, 0.3732], ["N", 0.3333, 1.0, 0.3732], ["N", 0.1667, 0.1667, 0.3732], ["N", 0.3333, 0.5, 0.3732], ["N", 0.5, 0.8333, 0.3732], ["N", 0.5, 0.3333, 0.3732], ["N", 0.6667, 0.6667, 0.3732], ["N", 0.8333, 1.0, 0.3732], ["N", 0.6667, 0.1667, 0.3732], ["N", 0.8333, 0.5, 0.3732], ["N", 0.0, 0.8333, 0.3732], ["N", 1.0, 0.3333, 0.3732], ["H", 0.3333, 1.0, 0.3509], ["H", 0.1667, 0.1667, 0.3509], ["H", 0.3333, 0.5, 0.3509], ["H", 0.5, 0.8333, 0.3509], ["H", 0.6667, 0.6667, 0.3509], ["H", 0.6667, 0.1667, 0.3509], ["H", 0.8333, 0.5, 0.3509], ["H", 0.0, 0.8333, 0.3509], ["H", 1.0, 0.3333, 0.3509], ["Ga", 0.9986, 0.5019, 0.0006], ["Ga", 0.1781, 0.8384, 0.9991], ["Ga", 0.9932, 0.9872, 0.9973], ["Ga", 0.1629, 0.3356, 0.0011], ["Ga", 0.3329, 0.6648, 0.9997], ["Ga", 0.3284, 0.1684, 0.9981], ["Ga", 0.5014, 0.4995, 0.0011], ["Ga", 0.6614, 0.8278, 0.9999], ["Ga", 0.5037, 0.003, 0.0013], ["Ga", 0.6692, 0.3355, 0.0003], ["Ga", 0.8313, 0.6638, 0.0005], ["Ga", 0.8362, 0.1679, 0.0025], ["N", 0.1698, 0.6688, 0.014], ["N", 0.3381, 0.0069, 0.0134], ["N", 0.1584, 0.1624, 0.0123], ["N", 0.3326, 0.499, 0.0143], ["N", 0.4978, 0.8342, 0.0143], ["N", 0.4984, 0.329, 0.0135], ["N", 0.6656, 0.6664, 0.0152], ["N", 0.8312, 0.9974, 0.0126], ["N", 0.6701, 0.1674, 0.0148], ["N", 0.8318, 0.4994, 0.015], ["N", 0.0061, 0.8304, 0.0134], ["N", 0.9961, 0.3348, 0.0155], ["Ga", 0.1674, 0.6674, 0.0566], ["Ga", 0.3336, 0.0011, 0.0565], ["Ga", 0.1652, 0.1655, 0.0559], ["Ga", 0.3334, 0.5004, 0.0569], ["Ga", 0.4995, 0.8331, 0.0568], ["Ga", 0.4996, 0.3322, 0.0565], ["Ga", 0.6666, 0.6665, 0.0572], ["Ga", 0.8333, 0.9991, 0.0564], ["Ga", 0.6672, 0.1671, 0.0574], ["Ga", 0.8331, 0.5001, 0.0571], ["Ga", 0.0012, 0.8328, 0.0563], ["Ga", 0.9995, 0.3341, 0.0577], ["N", 0.0, 0.5, 0.071], ["N", 0.1667, 0.8333, 0.071], ["N", 0.0, 0.0, 0.071], ["N", 0.1667, 0.3333, 0.071], ["N", 0.3333, 0.6667, 0.071], ["N", 0.3333, 0.1667, 0.071], ["N", 0.5, 0.5, 0.071], ["N", 0.6667, 0.8333, 0.071], ["N", 0.5, 0.0, 0.071], ["N", 0.6667, 0.3333, 0.071], ["N", 0.8333, 0.6667, 0.071], ["N", 0.8333, 0.1667, 0.071], ["Ga", 0.0, 0.5, 0.1138], ["Ga", 0.1667, 0.8333, 0.1138], ["Ga", 0.0, 0.0, 0.1138], ["Ga", 0.1667, 0.3333, 0.1138], ["Ga", 0.3333, 0.6667, 0.1138], ["Ga", 0.3333, 0.1667, 0.1138], ["Ga", 0.5, 0.5, 0.1138], ["Ga", 0.6667, 0.8333, 0.1138], ["Ga", 0.5, 0.0, 0.1138], ["Ga", 0.6667, 0.3333, 0.1138], ["Ga", 0.8333, 0.6667, 0.1138], ["Ga", 0.8333, 0.1667, 0.1138], ["N", 0.1667, 0.6667, 0.1279], ["N", 0.3333, 1.0, 0.1279], ["N", 0.1667, 0.1667, 0.1279], ["N", 0.3333, 0.5, 0.1279], ["N", 0.5, 0.8333, 0.1279], ["N", 0.5, 0.3333, 0.1279], ["N", 0.6667, 0.6667, 0.1279], ["N", 0.8333, 1.0, 0.1279], ["N", 0.6667, 0.1667, 0.1279], ["N", 0.8333, 0.5, 0.1279], ["N", 0.0, 0.8333, 0.1279], ["N", 1.0, 0.3333, 0.1279], ["Ga", 0.1667, 0.6667, 0.1708], ["Ga", 0.3333, 1.0, 0.1708], ["Ga", 0.1667, 0.1667, 0.1708], ["Ga", 0.3333, 0.5, 0.1708], ["Ga", 0.5, 0.8333, 0.1708], ["Ga", 0.5, 0.3333, 0.1708], ["Ga", 0.6667, 0.6667, 0.1708], ["Ga", 0.8333, 1.0, 0.1708], ["Ga", 0.6667, 0.1667, 0.1708], ["Ga", 0.8333, 0.5, 0.1708], ["Ga", 0.0, 0.8333, 0.1708], ["Ga", 1.0, 0.3333, 0.1708], ["N", 0.0, 0.5, 0.1848], ["N", 0.1667, 0.8333, 0.1848], ["N", 0.0, 0.0, 0.1848], ["N", 0.1667, 0.3333, 0.1848], ["N", 0.3333, 0.6667, 0.1848], ["N", 0.3333, 0.1667, 0.1848], ["N", 0.5, 0.5, 0.1848], ["N", 0.6667, 0.8333, 0.1848], ["N", 0.5, 0.0, 0.1848], ["N", 0.6667, 0.3333, 0.1848], ["N", 0.8333, 0.6667, 0.1848], ["N", 0.8333, 0.1667, 0.1848], ["Ga", 0.0, 0.5, 0.2277], ["Ga", 0.1667, 0.8333, 0.2277], ["Ga", 0.0, 0.0, 0.2277], ["Ga", 0.1667, 0.3333, 0.2277], ["Ga", 0.3333, 0.6667, 0.2277], ["Ga", 0.3333, 0.1667, 0.2277], ["Ga", 0.5, 0.5, 0.2277], ["Ga", 0.6667, 0.8333, 0.2277], ["Ga", 0.5, 0.0, 0.2277], ["Ga", 0.6667, 0.3333, 0.2277], ["Ga", 0.8333, 0.6667, 0.2277], ["Ga", 0.8333, 0.1667, 0.2277], ["N", 0.1667, 0.6667, 0.2417], ["N", 0.3333, 1.0, 0.2417], ["N", 0.1667, 0.1667, 0.2417], ["N", 0.3333, 0.5, 0.2417], ["N", 0.5, 0.8333, 0.2417], ["N", 0.5, 0.3333, 0.2417], ["N", 0.6667, 0.6667, 0.2417], ["N", 0.8333, 1.0, 0.2417], ["N", 0.6667, 0.1667, 0.2417], ["N", 0.8333, 0.5, 0.2417], ["N", 0.0, 0.8333, 0.2417], ["N", 1.0, 0.3333, 0.2417], ["H", 0.3333, 1.0, 0.2641], ["H", 0.1667, 0.1667, 0.2641], ["H", 0.3333, 0.5, 0.2641], ["H", 0.5, 0.8333, 0.2641], ["H", 0.6667, 0.6667, 0.2641], ["H", 0.6667, 0.1667, 0.2641], ["H", 0.8333, 0.5, 0.2641], ["H", 0.0, 0.8333, 0.2641], ["H", 1.0, 0.3333, 0.2641], ["Zr", 0.0603, 0.3479, 0.8671], ["Zr", 0.7034, 0.7751, 0.7762], ["Si", 0.2051, 0.1165, 0.8696], ["O", 0.8398, 0.187, 0.9532], ["O", 0.9419, 0.9224, 0.9599], ["Si", 0.333, 0.0004, 0.6685], ["O", 0.3229, 0.3339, 0.9181], ["O", 0.8483, 0.3168, 0.8648], ["Si", 0.8519, 0.0212, 0.666], ["O", 0.2493, 0.7736, 0.9029], ["O", 0.693, 0.8783, 0.6574], ["O", 0.9615, 0.3246, 0.7012], ["O", 0.8182, 0.842, 0.854], ["O", 0.1431, 0.1214, 0.7717], ["O", 0.466, 0.2031, 0.7515], ["O", 0.0062, 0.5322, 0.9616], ["O", 0.3454, 0.0001, 0.704], ["O", 0.332, 0.6646, 0.6593], ["O", 0.494, 0.8462, 0.9172], ["O", 0.6381, 0.9994, 0.7063], ["O", 0.0211, 0.4011, 0.8243], ["Zr", 0.8283, 0.2171, 0.7955], ["O", 0.5228, 0.7681, 0.7676], ["O", 0.609, 0.6122, 0.8022], ["O", 0.9752, 0.0067, 0.6513], ["O", 0.2242, 0.0767, 0.9037], ["O", 0.5133, 0.6695, 0.7083], ["O", 0.1934, 0.8716, 0.6555], ["O", 0.2291, 0.6549, 0.7726], ["O", 0.0935, 0.8654, 0.7469], ["O", 0.7068, 0.6369, 0.6854], ["Zr", 0.1439, 0.4805, 0.6827], ["Zr", 0.5076, 0.9174, 0.7963], ["O", 0.4788, 0.4686, 0.9625], ["Zr", 0.8162, 0.3775, 0.684], ["O", 0.7423, 0.0388, 0.864], ["Zr", 0.6661, 0.6395, 0.8811], ["Zr", 0.3373, 0.2662, 0.7519], ["O", 0.4661, 0.9808, 0.6563], ["Si", 0.4848, 0.339, 0.8425], ["O", 0.9921, 0.7637, 0.9223], ["Zr", 0.3808, 0.7581, 0.8732], ["O", 0.8329, 0.1498, 0.6542], ["O", 0.1818, 0.3415, 0.6568], ["Si", 0.6848, 0.1842, 0.9461], ["O", 0.9442, 0.1219, 0.8087], ["Si", 0.9878, 0.0393, 0.7864], ["O", 0.6132, 0.0923, 0.8207], ["O", 0.3893, 0.4684, 0.766], ["O", 0.2067, 0.5595, 0.8643], ["Si", 0.2209, 0.1767, 0.9303], ["O", 0.9317, 0.8766, 0.799], ["O", 0.3289, 0.5271, 0.815], ["Si", 0.472, 0.4651, 0.9281], ["Si", 0.4442, 0.496, 0.8013], ["Si", 0.871, 0.7817, 0.94], ["O", 0.6909, 0.316, 0.9611], ["Zr", 0.2142, 0.7873, 0.7412], ["O", 0.6925, 0.6566, 0.7426], ["Zr", 0.1042, 0.6856, 0.9353], ["O", 0.545, 0.0395, 0.9602], ["O", 0.9661, 0.8354, 0.6965], ["O", 0.0176, 0.3489, 0.9098], ["O", 0.131, 0.2121, 0.8666], ["O", 0.122, 0.357, 0.9635], ["Si", 0.6037, 0.5879, 0.7129], ["Zr", 0.19, 0.5952, 0.8158], ["Zr", 0.5081, 0.8299, 0.6835], ["O", 0.062, 0.1523, 0.9307], ["O", 0.6699, 0.0751, 0.7648], ["Zr", 0.3361, 0.328, 0.6807], ["O", 0.6741, 0.889, 0.8134], ["O", 0.9975, 0.4745, 0.6546], ["O", 0.8853, 0.9824, 0.7561], ["O", 0.7946, 0.3777, 0.7994], ["O", 0.6008, 0.4778, 0.9093], ["Zr", 0.5194, 0.0698, 0.733], ["O", 0.2885, 0.1427, 0.9582], ["O", 0.3812, 0.9373, 0.7664], ["O", 0.1231, 0.9683, 0.8526], ["O", 0.885, 0.5636, 0.702], ["O", 0.941, 0.2699, 0.7606], ["O", 0.4927, 0.4187, 0.7143], ["O", 0.2372, 0.8573, 0.9582], ["O", 0.222, 0.1666, 0.715], ["Zr", 0.9664, 0.8008, 0.8371], ["O", 0.3444, 0.1505, 0.657], ["Zr", 0.8509, 0.4633, 0.8372], ["O", 0.6239, 0.3238, 0.8475], ["Si", 0.012, 0.2646, 0.9391], ["O", 0.4321, 0.3427, 0.8079], ["O", 0.2682, 0.4371, 0.7107], ["Zr", 0.6383, 0.1465, 0.8647], ["O", 0.7996, 0.6483, 0.9618], ["O", 0.6234, 0.1545, 0.9128], ["O", 0.3417, 0.6726, 0.9591], ["O", 0.3972, 0.8104, 0.7209], ["O", 0.4684, 0.4574, 0.6538], ["Si", 0.871, 0.6812, 0.6834], ["Zr", 0.0387, 0.9858, 0.7246], ["O", 0.9016, 0.6705, 0.6497], ["Zr", 0.4049, 0.9657, 0.9223], ["O", 0.8963, 0.0423, 0.7007], ["Si", 0.7085, 0.895, 0.8486], ["O", 0.4689, 0.609, 0.9168], ["O", 0.5693, 0.7645, 0.8647], ["O", 0.7038, 0.2445, 0.7177], ["O", 0.8182, 0.6145, 0.8576], ["O", 0.3632, 0.793, 0.8289], ["O", 0.3619, 0.197, 0.8566], ["O", 0.0337, 0.6587, 0.8253], ["O", 0.5069, 0.484, 0.8547], ["O", 0.1706, 0.6054, 0.7181], ["Si", 0.4866, 0.7299, 0.9409], ["O", 0.6217, 0.796, 0.9611], ["Zr", 0.3469, 0.6076, 0.7393], ["Zr", 0.8317, 0.157, 0.7267], ["O", 0.4468, 0.9766, 0.8768], ["O", 0.6782, 0.332, 0.6539], ["O", 0.7703, 0.7731, 0.9134]]}, "definitions": "The barrier for holes is the channel's valence edge less the insulator's, and that for electrons is the insulator's conduction edge less the channel's. By our own rule, the glass's valence edge passes over one filled level for every 20 anions, which in oxides usually puts it 0.2 to 0.7 eV under the highest, and with nitrogen can put it further. Its conduction edge passes over up to as many empty levels that are spread over fewer than ten atoms.", "notes_on_the_results": {"known_limit": "Against 12 measured cases on GaN and SiC, ten of this method's conduction edges were within about 0.8 eV, as often high as low. MgO's was about 3 eV too low, and that of an oxide of Al and Ti 1.5 eV too high. So a change in the barrier for electrons between insulators was no better than predicting none. "}, "run_times": ["r²SCAN and HSE06 on the channel's crystal (4 atoms): 11 s on 16 vCPUs (Intel Xeon).", "melt, quench and vibrations of the glass with PET-MAD, 6 runs (105 atoms): 1,181 to 1,304 s each on 4 vCPUs (Intel Xeon).", "r²SCAN relaxation of the glass in the DFT code, 6 runs (105 atoms): 92 to 478 s each on 16 vCPUs (AMD EPYC, Intel Xeon).", "levels of the glass in the DFT code, once with HSE06 and twice with dielectric-dependent PBE0, 6 runs (105 atoms): 206 to 408 s each on 16 vCPUs (AMD EPYC, Intel Xeon).", "melt and quench of the insulator on the channel with PET-MAD, 10 runs (288 atoms): 1,072 to 1,802 s each on 16 vCPUs (AMD EPYC).", "r²SCAN relaxation of the stack in the DFT code, 10 runs (378 atoms): 328 to 845 s each on 16 vCPUs (AMD EPYC, Intel Xeon)."]}